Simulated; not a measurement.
{"formula": "CdAlSbTe", "space_group": "R3m", "property": "point defect", "of": {"defect": "Li on Cd's site"}, "method": {"name": "HSE06 supercell at one k-point, with the atoms held where r²SCAN+rVV10 left them after a search in PBEsol, and corrected for its size", "program": "VASP 6.6.1, with our DFT code for the band gap and the permittivities, and pydefect 0.10.1 for the correction", "known_error": "Only two deep acceptors' levels were checked, which were 0.06 and 0.13 eV deeper than measured."}, "notes": ["Charges from +1 to −1 were calculated, in a supercell of 48 atoms whose images lie 11.8 Å apart. There, at one mean-value k-point, away from Γ, VASP relaxed eight defect structures with PBEsol, and then, with r²SCAN+rVV10, the best at each charge that the defect held. A relaxation stops, often at its first step in the second functional, once it is predicted to gain under 4 meV more in the first or 8 meV in the second, and that gain is counted. One that runs out of steps may have up to 50 meV left. The size correction (after Kumagai and Oba) uses a static permittivity of 11.0 to 11.6 by axis.", "Only the nearest neighbours are listed, so longer bonds may be left out.", "A shallow level's depth isn't the hybrid's own, since the model takes its mass and permittivity from the study in r²SCAN.", "The remaining notes are on the crystal's structure and ground state.", "The gap in r²SCAN+rVV10 is typically 20 to 30% too narrow, by our tests.", "With spin–orbit coupling a gap in r²SCAN+rVV10 is usually too narrow, so it needn't be nearer the real one than the gap without."], "caution": "Some of these results are doubtful; see the notes after them.", "structure": {"cell": {"a": 4.44, "c": 22.177}, "sites": [["Cd", "3a", 0, 0, 0], ["Al", "3a", 0, 0, 0.4946], ["Sb", "3a", 0, 0, 0.1249], ["Te", "3a", 0, 0, 0.614]], "relaxed_in": "r²SCAN+rVV10", "starting_structure": "a calculated one from the Materials Project"}, "values": {"host_band_gap_eV": 1.78, "stable_charges": [0, -1], "transition_levels": [{"charges": "0/-1", "above_valence_band_eV": 0.05, "below_conduction_band_eV": 1.73, "kind": "shallow acceptor"}]}, "ground_state": {"method": "r²SCAN+rVV10", "program": "our DFT code", "energy_above_hull_meV_per_atom": 15, "magnetic_order": "none"}, "notes_on_the_results": {"notes": ["VASP then ran HSE06 on two of the defect's structures and on the perfect cell, with the atoms held. Those are the states that were stable in r²SCAN or might become so, and the hybrid hasn't tested any other charge. The valence-band top is the perfect cell's highest level, moved by r²SCAN's step from its k-point to the true top, and the gap of 1.8 eV is HSE06's by our DFT code. These values leave out spin–orbit coupling, which narrows the ground state's gap by 0.23 eV.", "As the Fermi level rises through the gap, the defect's charge goes from 0 to −1. (0/−1) is shallow: no deeper state of its hole was found, and a hydrogen-like model with a calculated band mass of 0.45 free-electron masses binds it by roughly 0.049 eV. No positive state was found to be stable in the gap.", "Counting from the valence-band top, the study from r²SCAN+rVV10's energies, in the same gap, has (0/−1) shallow, about 0.049 eV from the valence-band top by a hydrogen-like model.", "At a charge of −1, it has 3 Te at 2.68 Å and 1 Sb at 2.71 Å, where Cd had 1 Sb at 2.77 Å and 3 Te at 2.82 Å.", "In HSE06 some of the charge is in a band at a charge of 0, so that state is left out.", "These further numbers aren't settled. A state at a charge of 0 isn't counted, since some of the charge is in a band. If it is counted, then by HSE06's own states, at 0 and −1, (0/−1) lies 0.09 eV above the valence-band top. The energy of so spread a hole depends on the cell. At its one k-point, the perfect crystal's highest filled level lies 0.18 eV below the valence-band top, and the hole gains up to 0.09 eV by exchange with itself."]}, "run_times": {"this_property": ["Our DFT code, r²SCAN single point, 2 runs (4 atoms): 2 s (75 k-points) and 7 s (338 k-points) on 4 vCPUs.", "Our DFT code, r²SCAN single point with band energies, 3 runs (4 atoms): from 3 s (75 k-points, bands at 3 k-points) to 14 s (196 k-points, bands at 4 k-points) on 4 vCPUs (AMD EPYC), summing to 23 s.", "Our DFT code, HSE06 single point with band energies (4 atoms, 75 k-points, bands at 1 k-point): 25 s on 16 vCPUs (AMD EPYC).", "Our DFT code, r²SCAN DFPT Γ-point phonons, permittivity and Born charges with their ground state (4 atoms, 108 k-points, 432-point k-mesh for the density and further k-points of its own for the field's response): 3.5 min on 4 vCPUs (Intel Xeon).", "pydefect, finite-size charge corrections, 8 runs: 2 to 3 s each on 4 vCPUs, summing to 17 s.", "Its runs, timed or not, include those on the perfect crystal, and the semilocal search for the defect's structures."]}}